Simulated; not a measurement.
{"formula": "Tl2CdSnTe4", "space_group": "I-42m", "property": "Pockels effect", "method": {"name": "r²SCAN perturbation theory for χ⁽²⁾, the Raman tensors and the Born charges, and r²SCAN+rVV10 finite displacements for the vibrations at Γ, in a clamped cell at 0 K and at low optical frequency", "program": "The DFT code, with our own scripts for combining those by Veithen, Gonze and Ghosez's formula", "known_error": "In our tests on three crystals whose gaps in r²SCAN are under 1.5 eV, CdSe's r was 0.9 times the measured one, GaAs's 1.4 times, and CuCl's had the wrong sign."}, "notes": ["r is in Voigt's notation, with x, y and z along a, b and c. Symmetry gives the entries that aren't listed, and all change sign in the inverted crystal.", "Each largest value is over all polarisations of the light and directions of the field. The field's sense, which isn't given, is the one that makes r positive, and its parts' signs follow that.", "A field E changes the refractive index n by −n³rE/2.", "The tests that give the known error had no compound of Tl.", "The values leave out spin–orbit coupling.", "The remaining notes are on the crystal's structure and ground state.", "Without spin–orbit coupling, a narrow gap in r²SCAN+rVV10 of a compound of Sb, Te, Hg or Tl can be too wide as well as too narrow."], "values": {"largest_r_pm_per_V": 4.95, "largest_n3r_pm_per_V": 202, "largest_n3r_over_the_permittivity_along_the_field_pm_per_V": 8.21, "of_the_largest_r": {"light_polarised": "at θ = 47° from z and φ = 45° from x", "field": "at θ = 75° from z and φ = 45° from x", "electrons_part_pm_per_V": 2.68, "ions_part_pm_per_V": 2.27, "clamped_permittivity_along_the_field": 25.0, "vibrations_that_give_most": [{"frequency_cm-1": 45, "part_pm_per_V": -2.61, "kinetic_energy": "46% on Te, 25% on Sn, 14% on Cd and 14% on Tl"}, {"frequency_cm-1": 76, "part_pm_per_V": 2.4, "kinetic_energy": "83% on Te"}, {"frequency_cm-1": 39, "part_pm_per_V": 1.97, "kinetic_energy": "50% on Tl, 25% on Te and 24% on Cd"}]}, "r_pm_per_V": {"r41": 4.79, "r63": 2.42}, "electrons_parts_pm_per_V": {"r41": 2.4, "r63": 2.64}, "ions_parts_pm_per_V": {"r41": 2.39, "r63": -0.23}, "refractive_indices_for_light_polarised": {"across c": 3.363, "along c": 3.529}}, "structure": {"cell": {"a": 8.507, "c": 7.221}, "sites": [["Tl", "4c", 0, 0.5, 0], ["Cd", "2a", 0, 0, 0], ["Sn", "2b", 0, 0, 0.5], ["Te", "8i", 0.1807, 0.1807, 0.2595]], "relaxed_in": "r²SCAN+rVV10", "starting_structure": "a measured one from the Crystallography Open Database"}, "ground_state": {"method": "r²SCAN+rVV10", "program": "dft", "energy_above_hull_meV_per_atom": 0, "magnetic_order": "none"}, "notes_on_the_results": {"notes": ["The electrons' response keeps r²SCAN's own gap, which is about 0.9 eV on its k-mesh, though a mesh can miss the band edges. The cell is clamped, as above its acoustic resonances, so the part that a piezoelectric strain adds is left out.", "The product n³r is largest for about the same light and field as r.", "The ratio of n³r to the clamped permittivity along the field is largest for about the same light and field as n³r. That permittivity is 24.4."]}, "run_times": {"this_property": ["r²SCAN DFPT Raman tensors and χ⁽²⁾ with their ground state (8 atoms, 4×4×4 k-mesh, 8×8×8 k-mesh for the density and further k-points of its own for the field's response): 7.3 min on 16 vCPUs (AMD EPYC).", "r²SCAN+rVV10 finite-difference Γ-point phonons with their ground state, 2 runs (8 atoms): 52 s (144 k-points) and 2.1 min (576 k-points) on 16 vCPUs (AMD EPYC).", "r²SCAN DFPT permittivity and Born charges with their ground state (8 atoms, 144 k-points, further k-points of its own for the field's response): 3.0 min on 4 vCPUs (Intel Xeon 6975P-C).", "Together these used 3.0 vCPU-hours."]}}